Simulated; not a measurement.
{"formula": "LaTi2Al20", "space_group": "Fd-3m", "property": "sound speeds, the Debye temperature, and rough estimates of the thermal conductivity", "method": {"name": "Christoffel's equation for sound, starting from the crystal as relaxed in rVV10", "program": "VASP 6.6.1", "run_in": "rVV10", "by_quantity": ["Debye temperature, longitudinal speed of sound, transverse speed of sound: rVV10, from the elastic constants"], "in_general": "The elastic constants, from strained cells in the ground state's own method, give the speeds and the Debye temperature. Cahill's model gives the conductivity of a glass, and Slack's formula a rough one for the crystal, with no scattering calculated and the anharmonicity guessed from Poisson's ratio. In our test on 51 measured crystals, with r²SCAN's elastic constants, Slack's was typically off by a factor of 2.6, either way. The ground state's own program gives the stresses. Our own scripts fit the elastic constants to them, and apply the published formulas."}, "values": {"longitudinal_sound_speed_of_a_polycrystal_in_km/s": 7.21, "shear_sound_speed_of_a_polycrystal_in_km/s": 4.4, "Debye_mean_of_the_sound_speeds_in_km/s": 4.85, "highest_sound_speed_in_any_direction_in_km/s": 7.37, "lowest_sound_speed_in_any_direction_in_km/s": 4.12, "acoustic_impedance_of_a_polycrystal_in_MRayl": 23.1, "Debye_temperature_from_the_elastic_constants_in_K": 557, "least_lattice_thermal_conductivity_at_300_K_by_Cahill's_model_in_W/(m_K)": 1.1, "lattice_thermal_conductivity_at_300_K_by_Slack's_formula_in_W/(m_K)": null}, "structure": {"origin_choice": 2, "cell": {"a": 14.747}, "sites": [["La", "8a", 0.125, 0.125, 0.125], ["Ti", "16d", 0.5, 0.5, 0.5], ["Al", "16c", 0, 0, 0], ["Al", "48f", 0.4867, 0.125, 0.125], ["Al", "96g", 0.0589, 0.0589, 0.3255]], "relaxed_in": "rVV10", "starting_structure": "a measured one from the Crystallography Open Database"}, "notes_on_the_results": {"notes": ["Sound, from the elastic constants by VASP's rVV10: in a polycrystal 7.21 km/s lengthwise and 4.40 in shear, from a bulk modulus of 84.1 GPa, a shear modulus of 62.0 GPa and a density of 3.21 g/cm³. Its acoustic impedance is 23.1 MRayl.", "The three waves' speeds in km/s are 6.99, 4.59 and 4.59 along a. Over all directions they range from 4.12 to 7.37.", "Debye temperature: 557 K, from a mean speed of 4.85 km/s, which is over the single crystal's directions and weights the slowest waves most.", "Cahill's model gives 1.10 W/(m K) at 300 K for the conductivity that its lattice would have as a glass, which is roughly the least that it could have.", "In rVV10 it is a metal, whose electrons carry and scatter heat, so Slack's estimate is left out."]}, "run_times": {"this_calculation": ["The learned potential PET-OMat, finite-difference Hessian to precondition DFT's relaxation, 2 runs (46 atoms): 14 s each on 4 vCPUs (AMD EPYC).", "VASP, rVV10 relaxation in a fixed cell for the elastic constants, 2 runs (46 atoms, 6×6×6 k-mesh, 3 steps): 40 to 45 min each on 32 vCPUs (AMD EPYC).", "Together these used 46 vCPU-hours."]}}